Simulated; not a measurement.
{"fragment": "CH3NH", "formula": "CH4N", "face": "Al₃Ta(110)", "about": "Part of a network of reactions for the thermal atomic layer deposition of Al3Ta on itself. The slab was cut from the crystal at rev-vdW-DF2's lattice (a = 3.846, c = 8.550 Å), and is 8.1 Å thick, with its lowest 57% of atoms held and Al outermost. In rev-vdW-DF2 it had the lowest surface energy of 23 endings of 9 low-index faces that aren't polar, each in its smallest cell, at chemical potentials midway between those of the film's equilibria with its two neighbouring solids. In rev-vdW-DF2's tests of this slab with Cl, CO and an adatom, a finer k-mesh than the energies' moved an energy of adsorption by up to 0.01 eV (0.7%), a wider cell (where the site was the same) by 0.01 eV (0.6%), and more held layers by 0.04 eV (2.3%), where the percentages are of those energies' mean size.", "method": "Plane-wave PAW DFT. rev-vdW-DF2 made the structures and vibrations, from starts that learned potentials proposed, and r²SCAN+rVV10, optB88-vdW and RPBE are single points on those structures. optB88-vdW is close kin to rev-vdW-DF2, so their agreement shows little, and RPBE has no dispersion, so it binds large fragments too weakly. A star marks what is adsorbed. Each fragment is alone in its cell on a clean face, where a film that grows is crowded and rough. Energies are electronic, with no zero-point energy unless they say so. The slab is Al66Ta18, with its lowest 48 atoms held, in a cell of 1.40 nm² by 25 Å, with a dipole correction. Its k-mesh is 2×2 shifted for structures and 3×3 for energies, which are extrapolated from a Gaussian smearing of 0.2 eV. Each energy had a search for lower electronic states. rev-vdW-DF2's also tested for a magnet, and the other methods have spin only where it found one. Free molecules and solids were relaxed in rev-vdW-DF2 too, in cells and meshes of their own, and each method has one cutoff for them and the slab. Atoms count as bonded within 1.22 times the sum of their covalent radii plus 0.1 Å, and hollows of different stacking aren't told apart. Wavenumbers are with the slab held still, so by the reduced mass the stretch of a bond to one of its atoms is too low, by up to about half where that atom is much the lighter.", "search": "The learned potential PET-MAD relaxed 40 starts, which were made by docking it at random sites. It then tried 16 changes to the lowest. Another learned potential relaxed 96 more starts. DFT relaxed 3 of the proposed structures.", "known_errors": ["Against 9 binding energies of H, O and small molecules on Ru, Rh and Ir, derived from measurements, the mean absolute error was 0.33 eV (29% of the mean size) in rev-vdW-DF2, 0.49 (43%) in r²SCAN+rVV10, 0.33 (29%) in optB88-vdW and 0.29 (25%) in RPBE. In rev-vdW-DF2, all of them were too strong. RPBE's error is mostly that of NH₃ and two alkanes, which it binds too weakly or not at all. In rev-vdW-DF2, 7 differences between them of over 0.2 eV (0.61 on average) were 25% off, and 100% had the right sign. So rev-vdW-DF2 missed our pass mark (0.2 eV and 25%, with differences under 50% off and 85% right in sign). Trends between faces are barely tested. No measured case had a halogen, a precursor or a large ligand, or was on Mo or a compound.", "A random 75 early fragments were searched again, about three times as hard and from another seed. In rev-vdW-DF2 that found a state over 0.1 eV lower (3% of a mean formation energy) in 6 of them, by at most 0.8 eV. The larger ones among them had had about 50 to 65 starts on PET-MAD, where later ones have 112."], "first_starts_that_became_something_else_on_PET-MAD": {"CH2NH* + H*": 1}, "formation_energy_eV": {"reaction": "CH4(g) + NH3(g) → CH3NH* + 1.5 H2(g)", "rev-vdW-DF2": -0.31, "r²SCAN+rVV10": -0.24, "optB88-vdW": -0.38, "RPBE": 0.34, "range": "0.72 eV, 227% of their mean size (0.14 eV without RPBE)", "signs": "differ, but only by RPBE's"}, "in_rev-vdW-DF2": {"bonded": "N to 2 Al", "bonds_to_the_slab_Å": {"N5–Al(s)": [2.0, 2.0]}, "own_bonds_Å": {"C1–H2": 1.1, "C1–H3": 1.1, "C1–H4": 1.1, "C1–N5": 1.48, "N5–H6": 1.03}, "bader_charge_e": -0.9, "bader_charges_e": {"C1": 0.3, "H2": 0.0, "H3": 0.0, "H4": 0.0, "N5": -1.56, "H6": 0.34}, "work_function_eV": {"clean": 4.01, "with_it": 3.73}, "largest_move_of_a_slab_atom_Å": 0.1, "wavenumbers_cm-1": "95 125 135 257 361 404 809 986 1016 1103 1296 1395 1434 1448 2928 2993 3000 3325", "poses_and_their_eV_above_it_on_the_structures_mesh": [["N to 2 Al", 0.0], ["N to 2 Al", 0.05]], "structure_Å": "C1 0.00 0.00 2.57; H2 -0.90 -0.05 3.21; H3 0.90 -0.04 3.20; H4 -0.01 0.97 2.05; N5 0.00 -1.08 1.56; H6 0.00 -2.00 2.02; Al(s) -1.36 -1.19 0.10; Al(s) 1.37 -1.19 0.10"}, "run_times": ["a search for a fragment's poses with the learned potential PET-MAD (90 atoms): 204 s on 16 vCPUs (AMD EPYC).", "relaxations with a learned potential, and not DFT (90 atoms): 19 s on one shared H100.", "rev-vdW-DF2 relaxation of a slab, 4 runs (84 to 90 atoms): 35 to 214 s each on 16 vCPUs (AMD EPYC, Intel Xeon).", "rev-vdW-DF2 single point on a slab, with a search for lower electronic states, 3 runs (84 to 90 atoms): 18 to 269 s each on 16 vCPUs (AMD EPYC).", "r²SCAN+rVV10 single point on a slab, with a search for lower electronic states, 2 runs (84 to 90 atoms): 126 to 170 s each on 16 vCPUs (AMD EPYC).", "optB88-vdW single point on a slab, with a search for lower electronic states, 2 runs (84 to 90 atoms): 29 to 48 s each on 16 vCPUs (AMD EPYC).", "RPBE single point on a slab, with a search for lower electronic states, 2 runs (84 to 90 atoms): 28 to 39 s each on 16 vCPUs (AMD EPYC).", "rev-vdW-DF2 force constants of an adsorbate by finite differences in the DFT code (90 atoms): 1,881 s on 16 vCPUs (Intel Xeon)."]}